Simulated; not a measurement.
{"formula": "AgCd2GaTe4", "space_group": "I-42m", "property": "refractive index and optical absorption", "method": {"name": "r²SCAN+rVV10 by independent particles, moved to HSE06's gap, without excitons, local fields, phonons or spin–orbit coupling", "program": "dft", "known_error": "In our tests on 54 crystals with direct gaps over 1.2 eV, it missed the refractive index measured below the gap by 3% on average, while Abbe numbers were about a quarter too high, and absorption near the edge was often only half the measured."}, "notes": ["If p, d or f levels of Te form a band edge, spin–orbit coupling mixes them, which can shrink the spread between polarisations.", "The onsets share the error of HSE06's gap. In our tests on 80 compounds of Cu or Ag, HSE06 missed the measured gap by 0.35 eV on average, and was usually too narrow.", "The remaining notes are on the crystal's structure and ground state.", "r²SCAN+rVV10 puts Cu's and Ag's filled d levels too high, so such a compound's gap is typically 0.6 to 1.1 eV too narrow, and can close.", "With spin–orbit coupling a gap in r²SCAN+rVV10 is usually too narrow, so it needn't be nearer the real one than the gap without."], "caution": "Some of these results are doubtful; see the notes after them.", "values": {"refractive_index_at_long_wavelengths": 2.83, "electronic_permittivity": 8.03, "refractive_index_at_589_nm": 3.26, "refractive_index_at_589_nm_by_polarisation": {"across c": 3.28, "along c": 3.22}, "birefringence_at_long_wavelengths": 0.015, "birefringence_at_589_nm": 0.061, "abbe_number": null, "onset_of_direct_absorption_at_1_per_μm_eV": 1.5, "onset_above_band_gap_eV": 0.1, "onset_of_direct_absorption_at_10_per_μm_eV": 2.46, "direct_absorption_at_589_nm_per_μm": 5.6, "efficiency_of_an_ideal_solar_cell_0.5_μm_thick_by_direct_absorption_percent": 29.6}, "structure": {"cell": {"a": 6.426, "c": 12.538}, "sites": [["Ag", "2a", 0, 0, 0], ["Cd", "4d", 0, 0.5, 0.25], ["Ga", "2b", 0, 0, 0.5], ["Te", "8i", 0.2396, 0.2396, 0.3823]], "relaxed_in": "r²SCAN+rVV10", "starting_structure": "a guess, made by putting other elements into another crystal's structure, and relaxing or resizing it with learned potentials"}, "ground_state": {"method": "r²SCAN+rVV10", "program": "dft", "energy_above_hull_meV_per_atom": 6, "magnetic_order": "none"}, "notes_on_the_results": {"notes": ["Every transition is moved up by 0.44 eV, which makes the least direct gap 1.40 eV, as in HSE06. That is also its band gap.", "The transition across r²SCAN+rVV10's least direct gap, at Γ, is allowed: its Kane energy 2|p|²/m is 3.5 eV, as a mean over polarisations (0.00 across c and 10 along c). Another strong transition lies only 0.10 eV higher, and isn't counted.", "Some polarisation reaches 1 per μm at 1.44 eV, and at 1.54 eV all of them do, a spread of 0.09 eV. By axis, it is first reached at 1.54 eV across c and 1.44 eV along c.", "Up to 8 eV, the mean ε₂, smoothed, has peaks of 8.5 at 2.8 eV, 12 at 4.7 eV and 12 at 5.3 eV.", "Light of 589 nm lies above the direct gap, so the index there is the real part of a complex one, which we haven't tested and which can change fast with the wavelength. The mean index rises by 0.4238 from 656 to 486 nm, for an Abbe number of 5.3, which doesn't count, since the crystal absorbs at or near those wavelengths.", "Sunlight (AM1.5G) offers 32.7 mA/cm² above the band gap of 1.40 eV, of which a film 500 nm thick on a mirror, with no reflection at its front, absorbs 29.1. With only the radiative loss of a perfect absorber with that gap, a film's efficiency would be 29.6%.", "Spin–orbit coupling, which is left out, narrows the least direct gap by 0.25 eV, and may move the onsets by as much. The absorption at 589 nm could then be much stronger."]}, "run_times": {"this_property": ["HSE06 single point with band energies (8 atoms, 75 k-points, bands at 1 k-point): 39 s on 16 vCPUs (AMD EPYC).", "HSE06 single point (8 atoms, 75 k-points): 36 s on 16 vCPUs (AMD EPYC).", "r²SCAN+rVV10 single point with independent-particle optics, 2 runs (8 atoms, 147 k-points): 56 s (1 k-point for the optics, 14 empty bands) and 2.2 min (46 empty bands) on 4 vCPUs.", "Together these used 33 vCPU-minutes."]}}